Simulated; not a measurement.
{"step": "Al(acac)* → Al* + acac*", "abbreviations": {"acac": "acetylacetonate, C5H7O2"}, "face": "Cu(111)", "about": "Part of a network of reactions for the thermal atomic layer deposition of Cu on itself. The slab was cut from the crystal at rev-vdW-DF2's lattice (a = 3.608 Å), and is 6.2 Å thick, with its lowest 50% of atoms held. In rev-vdW-DF2's tests of this slab with Cl, CO and an adatom, a finer k-mesh than the energies' moved an energy of adsorption by up to 0.02 eV (1.4%), a wider cell (where the site was the same) by 0.03 eV (2.2%), and more held layers by 0.04 eV (3.0%), where the percentages are of those energies' mean size.", "method": "Plane-wave PAW DFT in our DFT code. rev-vdW-DF2 made the structures and vibrations, from starts that learned potentials proposed, and r²SCAN+rVV10, optB88-vdW and RPBE are single points on those structures. optB88-vdW is close kin to rev-vdW-DF2, so their agreement shows little, and RPBE has no dispersion, so it binds large fragments too weakly. A star marks what is adsorbed. Each fragment is alone in its cell on a clean face, where a film that grows is crowded and rough. Energies are electronic, with no zero-point energy unless they say so. The slab is Cu64, with its lowest 32 atoms held, in a cell of 0.90 nm² by 25 Å, with a dipole correction. Its k-mesh is 2×2 shifted for structures and 4×4 shifted for energies, which are extrapolated from a Gaussian smearing of 0.2 eV. Each energy had a search for lower electronic states. rev-vdW-DF2's also tested for a magnet, and the other methods have spin only where it found one. Wavenumbers are with the slab held still, so by the reduced mass the stretch of a bond to one of its atoms is too low, by up to about half where that atom is much the lighter. Reactants and products are each at their lowest found, and apart, from runs that aren't among those timed here. Atoms count as bonded within 1.22 times the sum of their covalent radii plus 0.1 Å, and hollows of different stacking aren't told apart.", "search": "The learned potential PET-MAD began 32 scans, and refined the lowest, which it also tried at 24 other places. Another learned potential climbed from 32 copies of the lowest tops. DFT tried 4 of the lowest paths, and a lower one may exist. Moves between sites and conformers are taken to be faster than the step. One calculator jumped between all these structures, which is the likely cause of any warning on its trajectory's energy.", "known_errors": ["Against 15 barriers of small molecules on Ru, Rh, Ir and NiAl, derived from measurements (three are those of functionals that match molecular beams, one of them RPBE), the mean absolute error was 0.41 eV (46% of the mean size) in rev-vdW-DF2, 0.50 (55%) in r²SCAN+rVV10, 0.35 (39%) in optB88-vdW and 0.16 (18%) in RPBE. On average rev-vdW-DF2 put the 7 from the gas 0.56 eV (77%) too low, the 5 splittings on the surface 0.29 eV (31%) too low and the 3 recombinations 0.28 eV (22%) too high. In rev-vdW-DF2, 29 differences between them of over 0.2 eV (0.87 on average) were 58% off, and 86% had the right sign. So rev-vdW-DF2 missed our pass mark (0.2 eV and 25%, with differences under 50% off and 85% right in sign). RPBE met it. Trends between faces are barely tested. No measured case had a halogen, a precursor or a large ligand, or was on Mo or a silicide.", "In all 26 whole reactions that were checked against tabulated enthalpies (of metal halides, carbonyls and RuO₄), all four methods put the way from the gaseous precursor to the film too far uphill, by a mean 1.6 to 1.9 eV a molecule (47% to 57% of the mean size). Their spread doesn't show this error, and how it's shared among the steps is unknown.", "A random 162 steps were searched again on PET-MAD alone, about three times as hard and from another seed. In rev-vdW-DF2 its top was over 0.1 eV lower (about 14% of a typical barrier) in 24, and that much higher in 11. Only 10 of the lower ones were converged saddles that lead to the products, and those were at most 0.5 eV lower.", "As a test of the program alone, VASP made r²SCAN+rVV10 single points on the same structures for 1099 steps of smaller fragments without spin. Its barriers differed from our DFT code's by a mean 0.004 eV (0.6% of their mean size), and by at most 0.03."], "outcome": "The top is a saddle that was converged on DFT's forces, with a negative curvature along its mode. DFT relaxations from its two sides gave the structures before and after it. Those could stop at 0.05 eV/Å, so either may be a shelf and no true minimum.", "top_above_the_reactants_eV": {"rev-vdW-DF2": 2.34, "r²SCAN+rVV10": 2.31, "optB88-vdW": 2.33, "RPBE": 2.9, "range": "0.59 eV, 24% of their mean size (0.03 eV without RPBE)"}, "reaction_energy_eV": {"rev-vdW-DF2": 2.3, "r²SCAN+rVV10": 2.19, "optB88-vdW": 2.32, "RPBE": 2.82, "range": "0.63 eV, 26% of their mean size (0.13 eV without RPBE)", "signs": "agree"}, "rates": {"about": "By transition-state theory, at kT/h over the highest in free energy of the top and the two sides, with no tunnelling, diffusion or count of equivalent paths. Where two fragments meet, a constant is per site, and is to be multiplied by both coverages. The adsorbate's atoms vibrate harmonically on a rigid slab, with imaginary modes and those under 50 cm⁻¹ raised to that, which understates the entropy of what is loosely bound.", "°C": [200, 300, 400], "forward": {"rev-vdW-DF2_zero_point_change_to_the_top_eV": -0.06, "rev-vdW-DF2_prefactor_over_the_top_at_300_°C_per_s": "5.4e+12", "log10_rate_constant_per_s": {"rev-vdW-DF2": [-11.5, -7.3, -4.2], "r²SCAN+rVV10": [-11.2, -7.0, -4.0], "optB88-vdW": [-11.5, -7.2, -4.2], "RPBE": [-17.5, -12.2, -8.4], "range": [6.3, 5.2, 4.4], "range_without_RPBE": [0.3, 0.3, 0.2]}}, "backward": {"rev-vdW-DF2_zero_point_change_to_the_top_eV": -0.02, "rev-vdW-DF2_prefactor_over_the_top_at_300_°C_per_s": "2.4e+12", "log10_rate_constant_per_s": {"rev-vdW-DF2": [12.2, 12.2, 12.2], "r²SCAN+rVV10": [11.3, 11.5, 11.7], "optB88-vdW": [12.3, 12.4, 12.4], "RPBE": [11.7, 11.8, 11.9], "range": [1.0, 0.9, 0.7], "range_without_RPBE": [1.0, 0.9, 0.7]}}}, "in_rev-vdW-DF2": {"apart": {"Al(acac)*": "Al to 3 Cu", "Al*": "Al to 3 Cu", "acac*": "O to 2 Cu (×2)"}, "along_the_path": {"before": {"eV_against_the_top_on_the_structures_mesh": -2.31, "parting_Al1–O15_Å": 1.83, "bonded": "Al to 3 Cu"}, "top": {"eV_against_the_top_on_the_structures_mesh": 0.0, "parting_Al1–O15_Å": 3.03, "bonded": "Al to 3 Cu; O to 2 Cu; O to 1 Cu"}, "after": {"eV_against_the_top_on_the_structures_mesh": 0.0, "parting_Al1–O15_Å": 3.28, "bonded": "Al to 3 Cu; O to 2 Cu; O to 1 Cu"}}, "at_the_top": {"bonds_to_the_slab_Å": {"Al1–Cu(s)": [2.44, 2.45, 2.47], "O7–Cu(s)": [2.11, 2.15], "O15–Cu(s)": [2.11]}, "own_bonds_Å": {"C2–C6": 1.5, "C6–O7": 1.29, "C6–C8": 1.41, "C8–C10": 1.41, "C10–C11": 1.5, "C10–O15": 1.29}, "bader_charge_e": 0.04, "bader_charges_e": {"Al1": 0.78, "C2": 0.0, "C6": 0.74, "O7": -1.15, "C8": -0.05, "C10": 0.74, "C11": 0.0, "O15": -1.17}, "work_function_eV": {"clean": 5.02, "with_it": 3.93}, "d_band_centre_of_the_bonded_atoms_when_clean_eV": -2.44, "largest_move_of_a_slab_atom_Å": 0.12, "wavenumbers_cm-1": "13i 42 56 75 90 103 111 122 140 144 162 186 232 245 366 408 502 523 617 634 777 915 921 995 999 1001 1009 1174 1242 1323 1336 1339 1403 1409 1419 1422 1490 1502 2899 2904 2974 2982 3040 3040 3098", "structure_Å": "Al1 0.00 0.00 1.91; C2 -1.06 -6.39 3.45; H3 -1.50 -7.15 2.78; H4 -1.51 -6.48 4.45; H5 0.02 -6.60 3.51; C6 -1.27 -5.03 2.84; O7 -0.60 -4.78 1.77; C8 -2.20 -4.14 3.41; H9 -2.73 -4.49 4.30; C10 -2.54 -2.87 2.92; C11 -3.66 -2.09 3.55; H12 -4.06 -2.57 4.45; H13 -4.47 -1.97 2.81; H14 -3.30 -1.08 3.80; O15 -1.95 -2.32 1.91; Cu(s) 0.11 -1.42 -0.09; Cu(s) -1.25 0.82 -0.02; Cu(s) 1.35 0.80 0.00; Cu(s) -1.23 -3.61 0.07; Cu(s) 0.06 -5.87 0.09; Cu(s) -2.53 -1.39 0.11"}}, "run_times": ["a search for a fragment's poses with the learned potential PET-MAD (79 atoms): 960 s on 16 vCPUs (AMD EPYC).", "a search for a step's saddles with the learned potential PET-MAD (79 atoms): 1,345 s on 16 vCPUs (AMD EPYC).", "rev-vdW-DF2 search for a saddle and its ends in our DFT code, with the learned potential PET-MAD choosing the steps, 2 runs (79 atoms): 631 to 2,616 s each on 16 vCPUs (AMD EPYC).", "rev-vdW-DF2 relaxation of a slab in our DFT code (64 atoms): 33 s on 16 vCPUs (AMD EPYC).", "rev-vdW-DF2 single point on a slab in our DFT code, with a search for lower electronic states, 3 runs (64 to 79 atoms): 22 to 755 s each on 16 vCPUs (AMD EPYC).", "r²SCAN+rVV10 single point on a slab in our DFT code, with a search for lower electronic states, 2 runs (64 to 79 atoms): 210 to 286 s each on 16 vCPUs (AMD EPYC).", "optB88-vdW single point on a slab in our DFT code, with a search for lower electronic states, 2 runs (64 to 79 atoms): 66 to 73 s each on 16 vCPUs (AMD EPYC, Intel Xeon).", "RPBE single point on a slab in our DFT code, with a search for lower electronic states, 2 runs (64 to 79 atoms): 50 to 167 s each on 16 vCPUs (AMD EPYC, Intel Xeon).", "searches for saddles and their ends with a learned potential, and not DFT (79 atoms): 34 s on one shared H100.", "rev-vdW-DF2 force constants of an adsorbate by finite differences in our DFT code, 3 runs (79 atoms): 481 to 727 s each on 16 vCPUs (AMD EPYC, Intel Xeon)."]}